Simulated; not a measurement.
{"formula": "La2Ni3AlSn4", "space_group": "P-4m2", "property": "Mössbauer parameters", "of": {"nucleus": "119Sn"}, "method": {"name": "r²SCAN", "program": "dft", "known_error": "In our tests its isomer shifts missed 27 measured ones by 0.12 mm/s on average, and its splittings were typically a quarter off, and too large for tin(II)."}, "notes": ["The parameters are for atoms at rest. Velocities are for the γ ray of 23.87 keV. The splitting has the sign of eQVzz, for the excited level's tabulated quadrupole moment Q of −132 mb (Stone, IAEA, INDC(NDS)-0833, 2021). A site's number counts its element's sites in the structure's order.", "The isomer shift is against CaSnO₃ or SnO₂, from the density at the nucleus by a straight line that is fitted to the measured shifts of 27 sites. How well it ranks similar crystals hasn't been tested.", "Spin–orbit coupling is left out, which can move the gradients at and beside Sn. In our tests it moved some heavy elements' by next to nothing, and Bi's in Bi₂Se₃ by over half."], "values": {"sites": {"Sn1": {"isomer_shift_mm_per_s": 1.66, "quadrupole_splitting_mm_per_s": 1.19, "Vzz_1e21_V_per_m2": -14.4, "asymmetry": 0, "Vzz_axis": "along c"}, "Sn2": {"isomer_shift_mm_per_s": 1.68, "quadrupole_splitting_mm_per_s": 1.21, "Vzz_1e21_V_per_m2": -14.7, "asymmetry": 0, "Vzz_axis": "along c"}, "Sn3": {"isomer_shift_mm_per_s": 1.71, "quadrupole_splitting_mm_per_s": -0.38, "Vzz_1e21_V_per_m2": 4.59, "asymmetry": 0.23, "Vzz_axis": "at right angles to c"}}, "mean_isomer_shift_mm_per_s": 1.69}, "structure": {"cell": {"a": 4.418, "c": 10.777}, "sites": [["La", "2g", 0, 0.5, 0.2554], ["Ni", "1a", 0, 0, 0], ["Ni", "2g", 0, 0.5, 0.6227], ["Al", "1b", 0.5, 0.5, 0], ["Sn", "1c", 0.5, 0.5, 0.5], ["Sn", "1d", 0, 0, 0.5], ["Sn", "2g", 0, 0.5, 0.8569]], "relaxed_in": "r²SCAN", "starting_structure": "a guess, made by putting other elements into a known structure and scaling its cell"}, "ground_state": {"method": "r²SCAN", "program": "dft", "energy_above_hull_meV_per_atom": 126, "magnetic_order": "none"}, "notes_on_the_results": {"notes": ["By Löwdin's projections, Sn1's valence shell holds 1.36 s and 2.92 p electrons, of which the p orbital along the axis of Vzz holds 1.12 electrons, and the two across it 0.90 each on average; Sn2's valence shell holds 1.37 s and 2.92 p electrons, of which the p orbital along the axis of Vzz holds 1.12 electrons, and the two across it 0.90 each on average; Sn3's valence shell holds 1.29 s and 3.05 p electrons, of which the p orbital along the axis of Vzz holds 0.93 electrons, and the two across it 1.06 each on average. These counts move charge from anions to cations, so they compare only between sites with like neighbours, and to about 0.03 electron. In our tests such counts followed large changes of a gradient, but not always those of about 10%. In a few test crystals an s electron was worth about +3.6 mm/s of shift, and a p electron −0.4."]}, "run_times": {"this_property": ["r²SCAN single point with electric field gradients (10 atoms, 1,960 k-points): 42 s on 16 vCPUs (AMD EPYC).", "r²SCAN single point with electric field gradients (10 atoms, 864 k-points): 69 s on 4 vCPUs (AMD EPYC).", "r²SCAN single point (10 atoms, 432 k-points): 49 s on 4 vCPUs (AMD EPYC).", "Together these used 19 vCPU-minutes."]}}